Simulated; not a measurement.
{"formula": "Bi4Po3Se3", "space_group": "Cm", "property": "electric field gradients and quadrupole couplings", "method": {"name": "r²SCAN+rVV10", "program": "dft", "known_error": "In our tests on 74 crystals, 83 quadrupole couplings of various elements lay typically 10% from the measured ones, and within 25% four times in five, though small ones can be far off."}, "notes": ["The gradients are for atoms at rest. Vzz is the tensor's principal value of largest size. A coupling is the size of eQVzz/h, for the isotope's tabulated quadrupole moment Q (Stone, IAEA, INDC(NDS)-0833, 2021, and for Bi arXiv:2503.19488). A site's number counts its element's sites in the structure's order. The gradients are calculated with harder PAW data than usual, which can change the gradients at elements other than Bi by about a tenth.", "Spin–orbit coupling is left out, which can move the gradients at and beside Bi and Po. In our tests it moved some heavy elements' by next to nothing, and Bi's in Bi₂Se₃ by over half.", "The remaining notes are on the crystal's structure and ground state.", "Nearly all the compounds of Po from which the hull is built are copies of like elements' compounds, so a missing competing phase is likelier than usual.", "Without spin–orbit coupling, the gap in r²SCAN+rVV10 of a compound of Pb, Bi or Po can be far wider than the real one, as it is in PbTe and Bi₂Te₃.", "With spin–orbit coupling a gap in r²SCAN+rVV10 is usually too narrow, so it needn't be nearer the real one than the gap without."], "values": {"sites": {"Bi1": {"Vzz_1e21_V_per_m2": 2.38, "asymmetry": 0.24, "Vzz_axis": "along a", "isotope": "209Bi", "quadrupole_coupling_size_MHz": 24.2, "highest_NQR_line_MHz": 4.02}, "Bi2": {"Vzz_1e21_V_per_m2": 16.9, "asymmetry": 0.27, "Vzz_axis": "towards a neighbouring Se", "isotope": "209Bi", "quadrupole_coupling_size_MHz": 172, "highest_NQR_line_MHz": 28.6}, "Bi3": {"Vzz_1e21_V_per_m2": 2.59, "asymmetry": 0.28, "Vzz_axis": "along a", "isotope": "209Bi", "quadrupole_coupling_size_MHz": 26.5, "highest_NQR_line_MHz": 4.38}, "Bi4": {"Vzz_1e21_V_per_m2": -17.7, "asymmetry": 0.06, "Vzz_axis": "along its bonds to Po and Se", "isotope": "209Bi", "quadrupole_coupling_size_MHz": 181, "highest_NQR_line_MHz": 30.1}, "Po1": {"Vzz_1e21_V_per_m2": 12.4, "asymmetry": 0.21}, "Po2": {"Vzz_1e21_V_per_m2": 12.2, "asymmetry": 0.07}, "Po3": {"Vzz_1e21_V_per_m2": 11.2, "asymmetry": 0.37}, "Se1": {"Vzz_1e21_V_per_m2": 2.81, "asymmetry": 0.11}, "Se2": {"Vzz_1e21_V_per_m2": -6.35, "asymmetry": 0.08}, "Se3": {"Vzz_1e21_V_per_m2": 2.73, "asymmetry": 0.2}}}, "structure": {"cell": {"a": 20.601, "b": 4.313, "c": 7.461, "beta": 97.02}, "sites": [["Bi", "2a", 0, 0, 0], ["Bi", "2a", 0.1791, 0, 0.3868], ["Bi", "2a", 0.4963, 0, 0.4993], ["Bi", "2a", 0.6779, 0, 0.8993], ["Po", "2a", 0.4077, 0, 0.8077], ["Po", "2a", 0.7691, 0, 0.59], ["Po", "2a", 0.9066, 0, 0.2978], ["Se", "2a", 0.0907, 0, 0.6976], ["Se", "2a", 0.2523, 0, 0.0859], ["Se", "2a", 0.5884, 0, 0.1975]], "relaxed_in": "r²SCAN+rVV10", "starting_structure": "a guess, made by putting other elements into another crystal's structure, with its cell estimated from like compounds, by learned potentials and a fit to DFT's volumes"}, "ground_state": {"method": "r²SCAN+rVV10", "program": "dft", "energy_above_hull_meV_per_atom": 3, "magnetic_order": "none"}, "notes_on_the_results": {"notes": ["By Löwdin's projections, Bi2's p orbital along the axis of Vzz holds 0.78 electrons, and the two across it 0.87 each on average; Bi3's p orbital along the axis of Vzz holds 0.87 electrons, and the two across it 0.87 each on average; Bi4's p orbital along the axis of Vzz holds 0.86 electrons, and the two across it 0.78 each on average. These counts move charge from anions to cations, so they compare only between sites with like neighbours, and to about 0.03 electron. In our tests an imbalance of under 0.2 electron followed the gradient poorly."]}, "run_times": {"this_property": ["r²SCAN+rVV10 single point with electric field gradients (10 atoms, 135 k-points, 800 eV cutoff): 2.1 min on 16 vCPUs (Intel Xeon).", "r²SCAN+rVV10 single point (10 atoms, 135 k-points): 52 s on 16 vCPUs (Intel Xeon).", "Together these used 48 vCPU-minutes."]}}